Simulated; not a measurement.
{"conductor": "NiSi (MnP type)", "space_group": "Pnma", "boundary": "(101) twin boundary", "disorientation_deg": 85, "guest": "Cl in place of Ni", "series": ["The resistance that guests add to the (101) twin boundary of NiSi (MnP type)", "The resistance that Cl adds to conductors' grain boundaries"], "method": "Landauer transmission at zero bias between two semi-infinite perfect crystals, from plane-wave PAW DFT in our DFT code, in r²SCAN, PBEsol and LAK (the meta-GGA of Lebeda, Aschebrock and Kümmel), all on one structure. The junction's potential comes from a slab of 424 atoms, with about 15 Å or more of each crystal, k-points that span 38 Å or more, a Gaussian smearing of 0.1 eV and no search for lower electronic states. Each crystal's potential comes from a bulk run of its own. The plane waves fade out smoothly around 480 eV in r²SCAN, 390 eV in PBEsol and 570 eV in LAK. The conductance per area, G, is averaged over the electrons' energies at 300 K, with the atoms at rest, and is summed over 297 inequivalent k-points in r²SCAN, which the program refined. With G₁ and G₂ the perfect crystals' ballistic conductances, the specific resistance is 1/G − (1/G₁ + 1/G₂)/2, a formula that takes the arriving electrons' directions to be randomised. 1 fΩ m² is 10⁻¹⁵ Ω m². Those sizes and methods are of the cell with 0.99 guests per nm². The clean boundary has the same cutoffs, in its own repeat.", "structure_found_by": "The clean boundary is flat, ordered and at 0 K. 978 trials on interatomic potentials, ranked by the learned potential PET-MAD, proposed its forms, at the crystal's own composition. r²SCAN relaxed the best in a periodic bicrystal, whose boundaries are about 13 Å apart, and this is the lowest that ended soundly, or the simplest that ties with it. It was then set between two perfect crystals at r²SCAN's lattice, which were held at the offset of that bicrystal's grains, and r²SCAN relaxed the 20 Å between them again, in a slab with about 7 Å or more of each. At 0.99 guests per nm², a learned potential proposed the guest's sites, r²SCAN relaxed 7 of them, and the lowest sound one was taken. Every cell was relaxed as a bicrystal with guests at one of its two boundaries, whose grains could part and slide, and then between perfect crystals as the clean one was. The guests are an ordered array, and not a random one. The dilute guest had no moment over 0.1 μB, so no cell has spin.", "tests": "On 15 ordered grain boundaries in 11 conductors, 25 Å of each crystal in the slab changed the resistance by at most 0.5%. Relaxing a region about 10 Å thicker around each of those boundaries changed its resistance by at most 2%. As a second code, SIESTA with TBtrans repeated 200 of our smaller ordered boundaries in PBEsol, on the same structures and by the same formula. Of those, 95 had a guest, and 183 were drawn at random. It gave no result on 2 more. Our DFT code's whole resistance differed from SIESTA's by a median 1.3%, and by at most 20%. In seven null tests, in which the guest was the host's own atom in a shaken supercell, the resistance came within 1.5% of the clean boundary's, and our margin for a real change is twice that. Without the refined run, what the guests add in the main method moved by a median 0.2% of the clean boundary's resistance, and by at most 3%, in 51 cells of 19 cases. A null test at copper's coherent twin was then 3.6% off, so without that run the margin is 7% at a boundary that reflects under a tenth.", "lab_check": "We found no usable measurement of what a known amount of an impurity adds to a boundary's resistance. On elemental metals' clean boundaries this method missed its lab check, as in earlier studies, since real polycrystals resisted up to several times as much.", "doubts": ["Some of these results are doubtful; see the notes after them."], "the_dilute_site": {"about": "In r²SCAN, PBEsol and RPBE, on r²SCAN's structures, scaled to each method's lattice, at a fixed length and at 0 K. A negative energy favours the boundary over the guest's lowest such site in the bulk. In 20 tests, twice the area moved such an energy by about 0.04 eV on average (3 to 6% of the mean size), and by 0.2 eV at most. The lab check above isn't of these energies.", "sort": "in place of Ni", "distance_from_the_boundary's_plane_A": 0.17}, "by_coverage": [{"guests_per_nm2": 0.99, "guests'_spacing_along_their_rows_and_between_those_A": [10.1, 10.0], "doubts": ["Some of these results are doubtful; see the notes after them."], "results": {"r²SCAN": {"specific_resistance_fOhm_m2": 1.64, "conductance_per_fOhm_m2": 0.3082, "perfect_crystal's_ballistic_conductance_per_fOhm_m2": 0.624, "percent_of_channels_reflected": 50.6, "program's_estimate_of_the_k_sum's_error_in_the_conductance_percent": 0.8}, "PBEsol": {"specific_resistance_fOhm_m2": 1.6, "conductance_per_fOhm_m2": 0.3145, "perfect_crystal's_ballistic_conductance_per_fOhm_m2": 0.632, "percent_of_channels_reflected": 50.2, "program's_estimate_of_the_k_sum's_error_in_the_conductance_percent": 0.8}, "LAK": {"specific_resistance_fOhm_m2": 1.7, "conductance_per_fOhm_m2": 0.3016, "perfect_crystal's_ballistic_conductance_per_fOhm_m2": 0.618, "percent_of_channels_reflected": 51.2, "program's_estimate_of_the_k_sum's_error_in_the_conductance_percent": 0.8}}, "clean_boundary's_specific_resistance_fOhm_m2": {"r²SCAN": 1.67, "PBEsol": 1.61, "LAK": 1.75}, "added_resistance_fOhm_m2": {"r²SCAN": -0.03, "PBEsol": -0.01, "LAK": -0.06}, "added_as_percent_of_the_clean": {"r²SCAN": -2, "PBEsol": -1, "LAK": -3}, "agreement": "The change is within our margin of 3% in some of the methods.", "in_r²SCAN": {"guest's_neighbours_within_1.25_times_its_shortest_bonds_A": {"Ni": [2.22, 2.35, 2.37, 2.42]}, "widening_over_the_clean_boundary_A": 0.08, "grains'_slide_from_the_start_A": 0.01, "largest_change_in_a_distance_under_3.5_A_from_the_start_A": 0.02, "guest's_Bader_charge_e": -0.59}, "notes_on_the_results": {"doubts": ["In r²SCAN and PBEsol and LAK this cell or the clean one lacks the second, refined self-consistent run, so their difference is less sure."]}}], "the_boundary": {"about": "In r²SCAN, for the clean boundary in the periodic bicrystal. A bond joins unlike atoms within 2.94 Å. An atom is disturbed if its neighbours lie, as a root mean square, over a tenth of the shortest bond from their places in either grain.", "lattice_constants_A": [5.111, 3.345, 5.569], "energy_J_m2": 0.573, "excess_volume_A3_per_A2": 0.15, "repeat's_area_A2": 50.6, "the_boundary's_plane_is": "a glide plane", "disturbed_atoms_per_nm2": 39.6, "net_bonds_missing_per_nm2": 7.9, "shortest_distances_A": {"bicrystal": {"Ni–Ni": 2.54, "Ni–Si": 2.23, "Si–Si": 2.62}, "bulk": {"Ni–Ni": 2.64, "Ni–Si": 2.26, "Si–Si": 2.65}}}, "structure_at_0.99_guests_per_nm2": {"guest's_place_among_the_atoms_between_counted_from_0": 84, "repeat_in_the_plane_A": [[6.6893, 7.5588, 0.0], [-6.6893, 7.5588, 0.0]], "lower_crystal": {"fills_the_heights_below_A": 3.569, "vectors_A": [[3.3447, 0.0, 0.0], [0.0, 7.5588, 0.0], [0.0, -3.4559, 3.7655]], "atoms_A": [["Ni", 5.853, 4.369, 5.519], ["Ni", 7.525, 0.643, 5.461], ["Ni", 7.525, -0.584, 7.804], ["Ni", 5.853, 3.142, 7.862], ["Si", 5.853, 1.293, 3.883], ["Si", 7.525, 2.853, 6.302], ["Si", 7.525, 2.492, 9.44], ["Si", 5.853, 0.933, 7.021]]}, "atoms_between_A": [["Si", -0.833, 8.852, 3.881], ["Si", -0.84, 1.291, 3.883], ["Si", 2.511, 8.85, 3.883], ["Si", -4.183, 8.853, 3.882], ["Ni", 0.838, 10.427, 4.044], ["Ni", 0.834, 2.869, 4.041], ["Ni", -2.509, 2.869, 4.044], ["Ni", -2.507, 10.429, 4.041], ["Ni", 5.853, 6.597, 4.101], ["Ni", -0.834, 6.6, 4.094], ["Ni", -4.184, 6.6, 4.095], ["Ni", 2.509, 6.597, 4.101], ["Ni", 0.846, 8.202, 5.469], ["Ni", -5.863, 8.202, 5.466], ["Ni", 4.18, 8.201, 5.471], ["Ni", -2.508, 8.2, 5.459], ["Ni", -0.836, 11.93, 5.525], ["Ni", -0.836, 4.362, 5.512], ["Ni", 2.507, 11.921, 5.515], ["Ni", 2.511, 4.37, 5.521], ["Si", 0.837, 13.509, 5.681], ["Si", 0.835, 5.948, 5.675], ["Si", -2.509, 5.937, 5.652], ["Si", 4.182, 5.951, 5.685], ["Si", 0.845, 10.413, 6.308], ["Si", 0.828, 2.853, 6.305], ["Si", -2.509, 2.849, 6.31], ["Si", -2.505, 10.413, 6.302], ["Si", -0.83, 8.493, 7.015], ["Si", -4.189, 8.491, 7.013], ["Si", 5.851, 8.481, 7.048], ["Si", 2.512, 8.483, 7.052], ["Si", -0.833, 5.382, 7.631], ["Si", -4.189, 5.381, 7.636], ["Si", 2.514, 5.402, 7.649], ["Si", -0.837, 12.962, 7.659], ["Ni", -2.511, 6.969, 7.758], ["Ni", 0.829, 6.975, 7.815], ["Ni", 4.181, 6.979, 7.824], ["Ni", -5.843, 6.973, 7.823], ["Ni", 2.508, 3.14, 7.853], ["Ni", -0.83, 10.699, 7.861], ["Ni", -0.841, 3.128, 7.881], ["Ni", 2.512, 10.689, 7.884], ["Ni", 0.849, 4.774, 9.189], ["Ni", -2.509, 4.728, 9.191], ["Ni", 0.816, 12.333, 9.21], ["Ni", 4.189, 4.782, 9.211], ["Ni", -4.179, 8.465, 9.275], ["Ni", -0.84, 8.473, 9.277], ["Ni", -0.825, 0.924, 9.314], ["Ni", 2.504, 8.486, 9.321], ["Si", -2.514, 10.049, 9.412], ["Si", 0.847, 2.486, 9.431], ["Si", 0.831, 10.049, 9.449], ["Si", 4.186, 10.031, 9.495], ["Si", -2.503, 6.921, 9.962], ["Si", 4.184, 6.954, 10.096], ["Si", 0.768, 6.987, 10.109], ["Si", -5.783, 6.974, 10.124], ["Si", -0.809, 5.026, 10.743], ["Si", -4.204, 5.01, 10.755], ["Si", 2.49, 5.105, 10.785], ["Si", -0.821, 12.657, 10.871], ["Ni", -2.519, 11.077, 11.39], ["Si", -0.852, 9.529, 11.416], ["Si", -4.171, 9.499, 11.432], ["Ni", 0.888, 3.53, 11.432], ["Ni", 0.78, 11.101, 11.465], ["Si", -0.806, 2.004, 11.491], ["Si", 2.487, 9.572, 11.499], ["Ni", -2.494, 3.589, 11.514], ["Ni", 5.868, 7.265, 11.585], ["Ni", 2.49, 7.264, 11.603], ["Ni", -1.039, 7.206, 11.662], ["Ni", -3.952, 7.194, 11.662], ["Ni", 2.297, 12.465, 12.994], ["Ni", -0.56, 4.922, 13.001], ["Si", -5.824, 6.805, 13.025], ["Si", 4.173, 7.37, 13.064], ["Ni", 2.115, 5.035, 13.079], ["Si", 0.798, 6.87, 13.096], ["Si", -2.489, 8.477, 13.107], ["Si", -2.485, 5.995, 13.203], ["Cl", -2.439, 11.662, 13.526], ["Si", 4.18, 10.217, 13.539], ["Ni", -0.364, 8.82, 13.627], ["Si", 0.809, 3.102, 13.654], ["Ni", -4.612, 8.738, 13.655], ["Si", 0.863, 10.768, 13.697], ["Ni", -0.662, 1.151, 13.694], ["Ni", 2.33, 8.746, 13.703], ["Ni", -0.968, 3.428, 15.087], ["Ni", 2.657, 10.981, 15.099], ["Ni", 2.527, 3.506, 15.123], ["Ni", -2.557, 7.307, 15.155], ["Ni", -0.858, 11.059, 15.154], ["Si", -4.224, 5.704, 15.201], ["Si", -0.832, 5.738, 15.211], ["Ni", -5.866, 7.28, 15.252], ["Ni", 4.22, 7.311, 15.256], ["Si", 2.462, 5.836, 15.294], ["Ni", 0.785, 7.365, 15.3], ["Si", -0.802, 13.31, 15.399], ["Si", -4.19, 8.856, 15.888], ["Si", -0.899, 8.862, 15.883], ["Si", -0.819, 1.277, 15.979], ["Si", 2.497, 8.815, 15.981], ["Si", 0.818, 3.209, 16.598], ["Si", 0.854, 10.763, 16.604], ["Si", -2.528, 10.693, 16.698], ["Si", -2.499, 3.154, 16.718], ["Si", -2.521, 6.249, 17.222], ["Si", 0.823, 6.29, 17.277], ["Si", 4.17, 6.255, 17.3], ["Si", 0.842, 13.824, 17.303], ["Ni", -0.828, 4.707, 17.412], ["Ni", 2.498, 12.245, 17.418], ["Ni", 2.494, 4.706, 17.428], ["Ni", -0.854, 12.238, 17.471], ["Ni", -2.538, 8.497, 17.503], ["Ni", 0.871, 0.994, 17.506], ["Ni", 0.78, 8.578, 17.517], ["Ni", 4.178, 8.52, 17.542], ["Ni", -0.857, 6.908, 18.845], ["Ni", -4.179, 6.903, 18.849], ["Ni", 2.49, 6.917, 18.861], ["Ni", 5.854, 6.913, 18.871], ["Ni", 0.842, 3.194, 18.899], ["Ni", 0.813, 10.747, 18.906], ["Ni", -2.527, 10.754, 18.938], ["Ni", -2.512, 3.188, 18.942], ["Si", 2.484, 9.172, 19.074], ["Si", -0.824, 1.608, 19.073], ["Si", -4.18, 9.164, 19.087], ["Si", -0.869, 9.168, 19.079], ["Si", -0.84, 4.704, 19.681], ["Si", 2.498, 12.257, 19.685], ["Si", 2.492, 4.712, 19.697], ["Si", -0.845, 12.262, 19.72], ["Si", -5.854, 6.625, 20.422], ["Si", 0.818, 6.632, 20.418], ["Si", 4.172, 6.631, 20.419], ["Si", -2.517, 6.622, 20.418], ["Si", 0.828, 2.167, 21.043], ["Si", 0.824, 9.722, 21.047], ["Si", 4.173, 9.711, 21.056], ["Si", -2.52, 9.722, 21.057], ["Ni", 5.851, 8.146, 21.21], ["Ni", -0.849, 8.14, 21.205], ["Ni", 2.496, 8.144, 21.207], ["Ni", -4.191, 8.138, 21.206], ["Ni", 0.837, 11.972, 21.26], ["Ni", 0.82, 4.418, 21.254], ["Ni", -2.526, 11.979, 21.268], ["Ni", -2.515, 4.409, 21.251], ["Ni", -0.844, 2.811, 22.626], ["Ni", -0.846, 10.374, 22.629], ["Ni", 2.499, 10.369, 22.626], ["Ni", 2.497, 2.814, 22.628], ["Ni", -5.858, 6.642, 22.686], ["Ni", 0.822, 6.644, 22.683], ["Ni", 4.171, 6.643, 22.683], ["Ni", -2.518, 6.644, 22.679], ["Si", -0.844, 12.627, 22.842], ["Si", -0.849, 5.064, 22.843], ["Si", 2.494, 5.068, 22.843], ["Si", -4.185, 5.063, 22.843]], "upper_crystal": {"fills_the_heights_above_A": 23.156, "vectors_A": [[-3.3447, 0.0, 0.0], [0.0, -7.5588, 0.0], [0.0, 3.4559, 3.7655]], "atoms_A": [["Ni", 7.516, 3.189, 18.921], ["Ni", 5.843, 6.916, 18.863], ["Ni", 5.843, 8.142, 21.206], ["Ni", 7.516, 4.416, 21.264], ["Si", 7.516, 6.265, 17.285], ["Si", 5.843, 4.706, 19.704], ["Si", 5.843, 5.067, 22.842], ["Si", 7.516, 6.626, 20.423]]}}, "notes_on_the_results": {"doubts": ["Few or none of the search's random starts led straight to this form, so a lower one may well exist."]}, "run_times": ["r²SCAN relaxation between two leads, in our DFT code (148 atoms): 13 s on one H200.", "r²SCAN relaxation of a bicrystal and its third vector, in our DFT code, 2 runs (224 atoms): 136 to 189 s each on 32 vCPUs (AMD EPYC, Intel Xeon).", "r²SCAN relaxation between two leads, in our DFT code (296 atoms): 990 s on 32 vCPUs (AMD EPYC 9755).", "r²SCAN transmission in our DFT code (424 atoms): 609 s on one H100.", "PBEsol transmission in our DFT code (424 atoms): 784 s on one H100.", "LAK transmission in our DFT code (424 atoms): 1,723 s on one H100.", "r²SCAN transmission in our DFT code (212 atoms): 3,014 s on 32 vCPUs (Intel Xeon).", "PBEsol transmission in our DFT code (212 atoms): 2,608 s on 32 vCPUs (Intel Xeon).", "LAK transmission in our DFT code (212 atoms): 4,368 s on 32 vCPUs (AMD EPYC 9755)."]}